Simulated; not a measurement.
{"formula": "Rh3IrAl4", "space_group": "Pmmm", "property": "electric field gradients and quadrupole couplings", "method": {"name": "r²SCAN", "program": "dft", "known_error": "These runs use's own PAW data, which differ from the ground state's."}, "notes": ["The gradients are for atoms at rest. Vzz is the tensor's principal value of largest size. A coupling is the size of eQVzz/h, for the isotope's tabulated quadrupole moment Q (Stone, IAEA, INDC(NDS)-0833, 2021). A site's number counts its element's sites in the structure's order.", "Spin–orbit coupling is left out, which can move the gradients at and beside Ir. In our tests it moved some heavy elements' by next to nothing, and Bi's in Bi₂Se₃ by over half."], "caution": "Some of these results are doubtful; see the notes after them.", "values": {"sites": {"Rh1": {"Vzz_1e21_V_per_m2": 0.48, "asymmetry": 0.23}, "Rh2": {"Vzz_1e21_V_per_m2": -0.95, "asymmetry": 0.3}, "Ir": {"Vzz_1e21_V_per_m2": 3.14, "asymmetry": 0.47, "Vzz_axis": "along a", "isotope": "191Ir", "quadrupole_coupling_size_MHz": 62.0, "highest_NQR_line_MHz": 32.1}, "Al1": {"Vzz_1e21_V_per_m2": -0.08, "asymmetry": 0.26, "isotope": "27Al", "quadrupole_coupling_size_MHz": 0.28, "highest_NQR_line_MHz": 0.083}, "Al2": {"Vzz_1e21_V_per_m2": 0.45, "asymmetry": 0.77, "isotope": "27Al", "quadrupole_coupling_size_MHz": 1.59, "highest_NQR_line_MHz": 0.436}, "Al3": {"Vzz_1e21_V_per_m2": 0.2, "asymmetry": 0.75, "isotope": "27Al", "quadrupole_coupling_size_MHz": 0.704, "highest_NQR_line_MHz": 0.194}}}, "structure": {"cell": {"a": 2.98, "b": 4.22, "c": 8.433}, "sites": [["Rh", "1a", 0, 0, 0], ["Rh", "2r", 0, 0.5, 0.2495], ["Ir", "1c", 0, 0, 0.5], ["Al", "1f", 0.5, 0.5, 0], ["Al", "1h", 0.5, 0.5, 0.5], ["Al", "2s", 0.5, 0, 0.2488]], "relaxed_in": "r²SCAN", "starting_structure": "a calculated one from the Alexandria database"}, "ground_state": {"method": "r²SCAN", "program": "dft", "energy_above_hull_meV_per_atom": 1, "magnetic_order": "none"}, "notes_on_the_results": {"notes": ["At Ir, a coarser mesh of k-points changes the gradient by 6%.", "By Löwdin's projections in the DFT code, Ir's d orbitals hold 8.21 electrons, and dxy + dx²−y² − (dxz + dyz)/2 − dz² is +0.07, with z along the axis of Vzz. These counts move charge from anions to cations, so they compare only between sites with like neighbours, and to about 0.03 electron. A positive imbalance makes Vzz more positive, but uneven p orbitals, which aren't counted, often outweigh it.", "The gradient at Ir is less sure than the known error says.", "At Rh1, Rh2, Al1, Al2 and Al3, a coarser mesh of k-points may change the gradient by up to a quarter, or by 0.04 × 10²¹ V/m² where it is small."]}, "run_times": {"this_property": ["r²SCAN single point with electric field gradients (8 atoms, 3,640 k-points): 2.8 min on 4 vCPUs (Intel Xeon).", "r²SCAN single point with electric field gradients on a coarser k-mesh as a check (8 atoms, 1,760 k-points): 25 s on 4 vCPUs (Intel Xeon).", "r²SCAN single point (8 atoms, 840 k-points): 24 s on 4 vCPUs (AMD EPYC).", "Together these used 15 vCPU-minutes."]}}